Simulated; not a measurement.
{"formula": "BaSrHfSnO6", "space_group": "F-43m", "property": "Seebeck coefficient against doping and temperature", "of": {"carriers": "holes"}, "method": {"name": "Boltzmann equation at a constant relaxation time, on HSE06's bands with spin–orbit coupling, as our own script fitted them to its levels and r²SCAN's", "program": "The DFT code and BoltzTraP2 26.3.1", "known_error": "In our only tests with gaps over 1 eV in r²SCAN, on three oxides and TiCoSb, whose gaps reach 2.2 eV, it fell short of all 14 measured coefficients, typically by a third."}, "notes": ["BoltzTraP2 interpolated the bands from 64 k-points that symmetry leaves distinct, and misses further points near the edges by about 1 meV.", "Each mass is that of one parabolic band with as many holes and the same conductivity or Seebeck coefficient.", "While one sign of carrier conducts, the coefficient depends on how the relaxation time changes with energy, and not on its length. The second set of values has scattering in proportion to the density of states, which in doped crystals missed measurements by more, nearly always falling short, and sometimes had the wrong sign.", "Doping only moves the Fermi level in the static crystal's bands, which is crude at 10²¹ per cm³. Phonon drag and polarons are left out, and whether the crystal can be so doped or so heated isn't calculated.", "The remaining notes are on the crystal's structure and ground state.", "The gap in r²SCAN is typically 20 to 30% too narrow, by our tests."], "caution": "Some of these results are doubtful; see the notes after them.", "values": {"net_doping_per_cm3": [1e+18, 1e+19, 1e+20, 1e+21], "seebeck_coefficient_microvolt_per_K": {"300 K": [729, 531, 335, 152], "600 K": [802, 604, 406, 209], "900 K": [838, 639, 441, 243]}, "seebeck_coefficient_with_scattering_by_density_of_states_microvolt_per_K": {"300 K": [663, 465, 275, 126], "600 K": [768, 570, 373, 185], "900 K": [807, 609, 411, 215]}, "conductivity_over_relaxation_time_1e18_per_ohm_m_s": {"300 K": [0.015, 0.15, 1.5, 15], "600 K": [0.014, 0.14, 1.4, 14], "900 K": [0.013, 0.13, 1.3, 13]}, "fermi_level_below_the_valence_band_top_eV": {"300 K": [-0.15, -0.09, -0.03, 0.05], "600 K": [-0.35, -0.24, -0.11, 0.02], "900 K": [-0.58, -0.4, -0.22, -0.03]}, "conductivity_mass_in_electron_masses": {"300 K": [1.9, 1.9, 1.9, 1.9], "600 K": [2.0, 2.0, 2.0, 2.0], "900 K": [2.2, 2.2, 2.2, 2.2]}, "seebeck_mass_in_electron_masses": {"300 K": [6.2, 6.2, 6.2, 6.2], "600 K": [5.5, 5.5, 5.4, 5.2], "900 K": [4.8, 4.8, 4.8, 4.6]}, "highest_power_factor_over_relaxation_time_1e10_W_per_m_K2_s": {"300 K": 34, "600 K": 61, "900 K": 74}, "doping_at_that_power_factor_per_cm3": {"300 K": 1e+21, "600 K": 1e+21, "900 K": 1e+21}, "seebeck_coefficient_at_that_power_factor_microvolt_per_K": {"300 K": 152, "600 K": 209, "900 K": 243}, "gap_of_these_bands_eV": 5.81}, "structure": {"cell": {"a": 8.242}, "sites": [["Ba", "4a", 0, 0, 0], ["Sr", "4b", 0.5, 0.5, 0.5], ["Hf", "4c", 0.25, 0.25, 0.25], ["Sn", "4d", 0.75, 0.75, 0.75], ["O", "24g", -0.0008, 0.25, 0.25]], "relaxed_in": "r²SCAN", "starting_structure": "a calculated one from the Materials Project"}, "ground_state": {"method": "r²SCAN", "program": "dft", "energy_above_hull_meV_per_atom": 19, "magnetic_order": "none"}, "notes_on_the_results": {"notes": ["The bands are r²SCAN's, corrected by a fit to HSE06's own levels at 45 k-points. Near the edges the fit misses a point that is left out of it by about 3 meV, on average.", "The bands have a gap of 5.81 eV, against a gap of 4.88 eV in r²SCAN with spin–orbit coupling.", "Within 0.3 eV of their top, the valence bands have maxima at Γ (one valley, shared by 2 bands), at Γ (one valley, 0.02 eV lower) and at L (4 valleys, 0.25 eV lower). Valleys with a barrier of under 15 meV between them count as one.", "The highest power factor is sought among the dopings of 10¹⁷ to 10²¹ per cm³ that give the coefficient the carriers' own sign, and leave the Fermi level within 0.5 eV of the gap. At 300, 600 and 900 K it is still rising at one of those limits."]}, "run_times": {"this_property": ["r²SCAN+SOC single point with band energies, 3 runs (10 atoms, 4×4×4 k-mesh): from 14 s (bands at 4 k-points) to 25 s (bands at 20 k-points) on 4 vCPUs (AMD EPYC), summing to 61 s.", "r²SCAN+SOC single point with band energies (10 atoms, 4×4×4 k-mesh, bands at 63 k-points): 25 s on 16 vCPUs (AMD EPYC).", "Gaussian-process model of a hybrid's correction to the bands, 3 runs: 2 to 3 s each on 4 vCPUs (AMD EPYC), summing to 7 s.", "HSE06+SOC single point with band energies, 2 runs (10 atoms, 3×3×3 k-mesh, light settings): 73 s (bands at 18 k-points) and 1.8 min (bands at 23 k-points) on 16 vCPUs (AMD EPYC).", "BoltzTraP2, band interpolation and Boltzmann transport (10 atoms, 30 bands, 64 irreducible k-points): 14 s on 4 vCPUs (AMD EPYC).", "BoltzTraP2, band interpolation and search for valleys (10 atoms, 30 bands, 64 irreducible k-points): 4 s on 4 vCPUs (AMD EPYC).", "Together these used 60 vCPU-minutes."]}}